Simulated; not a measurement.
{"material": "Im-3m K(100) on P6₃/mcm Ta₅N₆(10-10)", "family": "joints between two conductors", "design": {"substrate": "Ta5N6", "film": "K", "fit": 1}, "method": "One abrupt interface between two stoichiometric slabs in vacuum, at 0 K, with the film strained to the substrate. Indices are on the axes of each space group's standard setting. Each crystal was relaxed beforehand in r²SCAN+rVV10 in VASP. The learned potential PET-MAD ranked its faces and endings, and with D3 chose the arrangement, and but for magnetic metals and some other magnets set the film's thinning and inner displacements and each slab's far face, which DFT holds as they are. r²SCAN+rVV10 in our DFT code (PAW, 480 eV, dipole correction) relaxed up to 6 Å on each side of the interface, and the same atoms of each slab alone, for up to three pairs of endings. The values are those of the pair with the highest work of separation less the cost of its two cuts, which is the potential's less what the bare slabs gain in DFT.", "check_against_measurements": {"summary": "The works were compared with published values for 30 pairs. The 6 pairs of solid elements, whose values rest on estimated surface energies, were 0.27 J/m² off (root mean square), but the 24 of a metal on a carbide, nitride or boride, mostly measured as liquid drops and then raised by 28% (the median by which the solid metals' calculated surface energies exceed their liquids' measured surface tensions), were 1.3 J/m² too high on average, and their differences hardly beat predicting none (1.15 against 1.26 J/m²). The work functions of 41 faces, nearly all of elements, were 0.31 eV off, and 0.11 eV too low on average. Works between other compounds, and the distance, are unchecked. About a fifth of the library was added after this comparison: most of its magnets, ordered alloys and semimetals, every crystal of over 24 atoms, and those with Pr, Nd or a noble gas.", "properties": {"work of separation": {"bar": "missed, with an error in a change of 1.18 J/m², against a bar of 0.45 and 1.44 for predicting no change", "least_change_taken_as_resolved": "1.45 J/m²"}, "contact potential": {"bar": "missed, with an error in a change of 0.41 eV, against a bar of 0.30 and 0.82 for predicting no change", "least_change_taken_as_resolved": "0.45 eV"}}}, "warnings": ["Nothing tests how far the two crystals would react in time, or whether this interface could be grown. Other faces, endings or oxygen contents can give very different values."], "substrate": {"formula": "Ta5N6", "space_group": "P6_3/mcm", "lattice_lengths_A": [5.175, 5.175, 10.404], "face": "(10-10)", "cells_in_the_ending": 1, "outer_planes_before_relaxing": "TaN₂, Ta₄N₄ at 1.5 Å, Ta₄N₄ at 3.0 Å (the cut goes through a plane of Ta₂N₄, and leaves it partly filled, with TaN₂)", "on_the_relaxed_bare_face": "each element's outermost atom lies at a depth of 0.0 Å for N and 0.1 Å for Ta", "bare_work_function_eV": 4.09}, "film": {"formula": "K", "space_group": "Im-3m", "lattice_lengths_A": [5.304, 5.304, 5.304], "face": "(100)", "cells_in_the_ending": 1, "outer_planes_before_relaxing": "K, K at 2.7 Å", "note": "The lattice lengths are the unstrained crystal's, and the bare levels the strained film's.", "bare_work_function_eV": 2.23}, "fit": "2 cells of K(100) on 1 of Ta₅N₆(10-10), with [001] along [1-210], in 53.8 Å² and 76 atoms; the film is strained by −1.9% and −2.4% in the plane and +3.6% along its normal", "values": {"work_of_separation_J_per_m2": 1.31, "shortest_distance_across_A": 2.57, "contact_potential_eV": -1.86}, "standard_errors": {}, "definitions": {"work_of_separation_J_per_m2": "The energy to part the interface into two relaxed slabs, with the film still strained.", "shortest_distance_across_A": "The shortest distance between an atom of the substrate and one of the film.", "contact_potential_eV": "The film's work function less the substrate's, on the bare faces that join."}, "search": ["the learned potential PET-MAD, with D3's dispersion, relaxed 30 placings of 3 pairs of endings, and has a work of separation of 1.23 J/m² for this one", "Ta₅N₆ ends, before relaxing and in one cell of its face, in TaN₂, Ta₄N₄ at 1.5 Å, Ta₄N₄ at 3.0 Å (the cut goes through a plane of Ta₂N₄, and leaves it partly filled, with TaN₂)"], "other_endings": ["in the same DFT with Ta₅N₆ ending in Ta₂N₄, Ta₄N₄ at 1.5 Å, Ta₄N₄ at 3.0 Å, which ranks 0.09 J/m² behind: contact potential −1.89 eV and work of separation 1.34 J/m², with a bare work function of 4.12 eV for Ta₅N₆ and K–N nearest across (its joined cell's furthest atom, of K, moved 0.51 Å)", "in the same DFT with Ta₅N₆ ending in Ta₄N₄, Ta₄N₄ at 1.5 Å, which ranks 0.16 J/m² behind: contact potential −1.78 eV and work of separation 1.31 J/m², with a bare work function of 4.02 eV for Ta₅N₆ and K–N nearest across (its joined cell's furthest atom, of K, moved 3.36 Å; less sure, for a rearranged joined cell)"], "bonding": "shortest distance across 2.57 Å (K–N, the film's atom first); contacts within 1.17 times their covalent radii and 0.7 Å of both atoms' shortest: K–N 13.0 per nm² at 2.57–3.17 Å, K–Ta 5.6 per nm² at 3.48–3.67 Å", "structure": {"cell_A": [[5.175, 0.0, 0.0], [0.0, 10.404, 0.0], [0.0, 0.0, 38.4]], "symbols": "Ta N N Ta Ta Ta Ta N N N N N N N N Ta Ta Ta Ta Ta Ta N N N N Ta Ta Ta Ta N N N N N N N N Ta Ta Ta Ta Ta Ta N N N N Ta Ta Ta Ta N N N N N N N N Ta Ta Ta Ta Ta N N K K K K K K K K K K", "substrate_atoms": 66, "positions_from_the_learned_potential_A": [[0.77, 7.78, 7.01], [0.92, 3.62, 6.91], [4.46, 6.54, 6.91], [3.44, 7.75, 8.31], [1.97, 2.66, 8.25], [5.08, 10.3, 8.4], [0.07, 4.94, 7.94], [3.52, 3.98, 8.41], [1.75, 9.13, 8.24], [3.52, 1.21, 8.28], [1.69, 6.42, 8.27], [4.29, 6.47, 9.79], [0.9, 1.29, 9.63], [4.3, 9.14, 9.79], [0.95, 3.92, 9.66], [2.53, 10.39, 9.71], [2.63, 5.29, 9.79], [4.38, 2.57, 9.84], [0.82, 7.77, 9.87], [3.48, 7.81, 11.3], [1.71, 2.6, 11.27], [3.42, 3.94, 11.28], [1.72, 6.47, 11.31], [1.75, 9.14, 11.29], [3.41, 1.24, 11.28], [0.84, 7.8, 12.73], [4.34, 2.6, 12.73], [2.59, 0.0, 12.77], [2.59, 5.2, 12.77], [0.88, 3.94, 12.8], [4.29, 9.14, 12.8], [0.88, 1.26, 12.8], [4.29, 6.47, 12.8], [1.71, 6.47, 14.23], [3.47, 1.26, 14.23], [1.71, 9.14, 14.23], [3.47, 3.94, 14.23], [0.0, 0.0, 14.27], [0.0, 5.2, 14.27], [1.75, 2.6, 14.31], [3.43, 7.8, 14.31], [0.89, 7.8, 15.76], [4.28, 2.6, 15.73], [0.83, 3.94, 15.75], [4.36, 6.46, 15.76], [4.34, 9.14, 15.77], [0.86, 1.26, 15.74], [3.4, 7.79, 17.22], [1.77, 2.57, 17.17], [5.12, 0.07, 17.25], [0.02, 5.2, 17.32], [3.46, 3.95, 17.24], [1.65, 9.11, 17.35], [3.47, 1.26, 17.26], [1.7, 6.48, 17.31], [4.24, 6.44, 18.81], [0.87, 1.24, 18.79], [4.26, 9.19, 18.67], [0.85, 3.95, 18.77], [2.51, 10.17, 19.01], [2.63, 5.19, 18.64], [4.34, 2.59, 18.71], [0.69, 7.79, 18.76], [1.84, 2.62, 20.02], [1.67, 8.9, 20.15], [3.25, 1.32, 20.14], [5.17, 5.14, 31.49], [2.57, 2.54, 28.65], [5.15, 5.15, 25.95], [2.59, 2.56, 23.64], [4.92, 5.16, 21.22], [5.17, 10.35, 31.49], [2.57, 7.75, 28.65], [5.15, 10.35, 25.95], [2.4, 7.75, 22.44], [5.05, 10.38, 21.38]], "relaxed_positions_A": [[0.77, 7.78, 7.01], [0.92, 3.62, 6.91], [4.46, 6.54, 6.91], [3.44, 7.75, 8.31], [1.97, 2.66, 8.25], [5.08, 10.3, 8.4], [0.07, 4.94, 7.94], [3.52, 3.98, 8.41], [1.75, 9.13, 8.24], [3.52, 1.21, 8.28], [1.69, 6.42, 8.27], [4.29, 6.47, 9.79], [0.9, 1.29, 9.63], [4.3, 9.14, 9.79], [0.95, 3.92, 9.66], [2.53, 10.39, 9.71], [2.63, 5.29, 9.79], [4.38, 2.57, 9.84], [0.82, 7.77, 9.87], [3.48, 7.81, 11.3], [1.71, 2.6, 11.27], [3.42, 3.94, 11.28], [1.72, 6.47, 11.31], [1.75, 9.14, 11.29], [3.41, 1.24, 11.28], [0.84, 7.8, 12.73], [4.34, 2.6, 12.73], [2.59, 0.0, 12.77], [2.59, 5.2, 12.77], [0.88, 3.94, 12.8], [4.29, 9.14, 12.8], [0.88, 1.26, 12.8], [4.29, 6.47, 12.8], [1.71, 6.47, 14.23], [3.47, 1.26, 14.23], [1.71, 9.14, 14.23], [3.47, 3.94, 14.23], [0.0, 0.0, 14.27], [0.0, 5.2, 14.27], [1.75, 2.6, 14.31], [3.43, 7.8, 14.31], [0.89, 7.8, 15.76], [4.28, 2.6, 15.74], [0.83, 3.95, 15.74], [4.36, 6.45, 15.76], [4.35, 9.15, 15.76], [0.83, 1.25, 15.74], [3.4, 7.8, 17.2], [1.76, 2.58, 17.19], [5.13, 0.05, 17.31], [0.01, 5.18, 17.34], [3.47, 3.93, 17.27], [1.67, 9.1, 17.34], [3.48, 1.26, 17.27], [1.71, 6.49, 17.29], [4.22, 6.44, 18.78], [0.89, 1.22, 18.75], [4.25, 9.18, 18.66], [0.84, 3.92, 18.75], [2.49, 10.14, 19.02], [2.57, 5.19, 18.73], [4.31, 2.58, 18.74], [0.71, 7.72, 18.78], [1.86, 2.6, 20.03], [1.64, 8.91, 20.16], [3.28, 1.29, 20.17], [5.42, 5.08, 31.66], [2.81, 2.48, 28.82], [5.39, 5.08, 26.11], [2.88, 2.53, 23.56], [5.0, 5.13, 21.28], [5.42, 10.28, 31.66], [2.81, 7.68, 28.82], [5.39, 10.28, 26.11], [2.54, 7.58, 22.23], [5.08, 10.39, 21.47]], "largest_force_eV_per_A": 0.064}, "run_times": ["structure search with the learned potential PET-MAD and D3 (76 atoms): 196 s on 16 vCPUs (AMD EPYC).", "r²SCAN+rVV10 relaxation of a slab in our DFT code (76 atoms): 886 s on 16 vCPUs (Intel Xeon).", "r²SCAN+rVV10 single point of a slab in our DFT code, 2 runs (10 to 76 atoms): 29 to 512 s each on 16 vCPUs (Intel Xeon).", "r²SCAN+rVV10 relaxation of a slab in our DFT code, 5 runs (66 to 76 atoms): 78 to 270 s each on 16 vCPUs (AMD EPYC, Intel Xeon).", "r²SCAN+rVV10 single point of a slab in our DFT code, 5 runs (66 to 76 atoms): 62 to 467 s each on 16 vCPUs (Intel Xeon).", "r²SCAN+rVV10 relaxation of a slab in our DFT code (10 atoms): 42 s on 16 vCPUs (Intel Xeon)."]}